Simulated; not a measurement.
{"formula": "BaGa2Si2O8", "space_group": "C2/c", "property": "the electronic and static permittivities, Born charges and optical vibrations at Γ", "method": {"name": "the dielectric response, starting from the crystal as relaxed in r²SCAN", "program": "our DFT code", "run_in": "r²SCAN", "as_run": ["Our DFT code calculated the response to a field and the vibrations at Γ by perturbation theory in r²SCAN, for the relaxed crystal."], "by_quantity": ["birefringence: r²SCAN, of the electrons alone, at long wavelengths; in size", "refractive index: r²SCAN, of the electrons alone, at long wavelengths"], "in_general": "Perturbation theory gives the electronic permittivity and, except in most magnets, the Born charges. Where it can't take the ground state's functional, another stands in. Harmonic vibrations give the ions' part. Against measurements, r²SCAN's electronic permittivity was typically 5% off (HSE06's 2%), at worst 31% high or 66% low, and the top frequency 3%. Across 120 crystals, r²SCAN's static permittivity was typically 4% off below 20, and 21% above. Our DFT code gives the electrons' response and force constants. A repeat uses VASP. Our own scripts take slopes where runs give only forces or Berry phases, impose symmetry and sum rules, find the modes, and apply Gonze and Lee's formulas."}, "notes": ["Our DFT code calculated the response to a field and the vibrations at Γ by perturbation theory in r²SCAN, for the relaxed crystal."], "values": {"electronic_permittivity": 2.7, "static_permittivity": 7.9, "refractive_index": 1.644, "birefringence": 0.016, "lowest_optical_vibration_at_Γ_in_cm⁻¹": 46, "highest_vibration_at_Γ_without_the_longitudinal_shift_in_cm⁻¹": 1081, "highest_vibration_at_Γ_with_the_longitudinal_shift_in_cm⁻¹": 1100}, "structure": {"cell": {"a": 13.497, "b": 13.243, "c": 8.75, "beta": 100.86}, "sites": [["Ba", "8f", 0.1861, 0.2499, 0.2157], ["Ga", "8f", 0.0762, 0.1239, 0.534], ["Ga", "8f", 0.1301, 0.434, 0.886], ["Si", "8f", 0.0766, 0.3621, 0.5204], ["Si", "8f", 0.1444, 0.0706, 0.9046], ["O", "8f", 0.0447, 0.3676, 0.9917], ["O", "8f", 0.0604, 0.1172, 0.9967], ["O", "8f", 0.1072, 0.2496, 0.4689], ["O", "8f", 0.1159, 0.4308, 0.3894], ["O", "8f", 0.1353, 0.051, 0.3984], ["O", "8f", 0.1376, 0.3838, 0.6951], ["O", "8f", 0.1425, 0.1187, 0.7341], ["O", "8f", 0.2499, 0.1159, 0.0043]], "relaxed_in": "r²SCAN", "starting_structure": "a measured one from the Crystallography Open Database"}, "notes_on_the_results": {"notes": ["Electronic permittivity ε∞, with the ions held: 2.70 along b, and from 2.68 to 2.73 in the plane of a and c, with a mean of 2.70. Well below the gap and above the vibrations, the mean gives a refractive index of 1.644, and the birefringence is 0.016.", "Born charges in e, as means over directions, with their range over an element's sites: Ba +2.68, Ga +2.76 to +2.78, Si +3.09 to +3.13, O −1.90 to −1.70.", "Static permittivity, with the ions free and the cell held: 7.77 along b, and from 6.31 to 9.70 in the plane of a and c, with a mean of 7.93. Of the 5.23 that the ions add to the mean, 1.11 comes from the vibration at 62 cm⁻¹ (kinetic energy 55% Ba, 26% O and 13% Ga) and 0.57 from that at 99 cm⁻¹ (57% Ba, 26% O and 12% Ga). The lowest vibration that adds 0.1 or more is at 50 cm⁻¹ (58% Ba, 22% O and 15% Ga), and adds 0.19. The polar vibrations' mean frequency, weighted by what each adds and taken over inverse squares, is 99 cm⁻¹.", "Optical vibrations at Γ, without the longitudinal shift, run from 46 to 1081 cm⁻¹, and number 153. The lowest one's kinetic energy is 76% Ba and 16% O, and the highest one's 68% O and 32% Si. With the field that a long polar wave brings, the highest frequency in any direction is 1100 cm⁻¹."]}, "run_times": {"this_calculation": ["Our DFT code, r²SCAN DFPT Γ-point phonons, permittivity and Born charges with their ground state (52 atoms, 18 k-points, 18-point k-mesh for the density and further k-points of its own for the field's response): 5.2 min on 16 vCPUs (Intel Xeon)."]}}